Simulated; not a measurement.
{"formula": "Ho2Cu2In", "space_group": "P4/mbm", "property": "surface energy and work function", "of": {"face": "(1 0 0)", "termination": "Ho, with Cu at 0.39 Å beneath it as cut"}, "method": {"name": "r²SCAN on a slab", "program": "our DFT code", "known_error": "In our r²SCAN tests, work functions were 0.2 eV too low on average and up to 0.7 (37 faces of 16 crystals), and five elements' mean surface energies within 21% of measurement; compounds' are untested."}, "notes": ["The surface stress is rough: in our test on one face of a metal, it went from 0.8 to 1.9 N/m with the mesh and the thickness.", "The cut breaks 14.5 Ho–Cu (2.86 Å), 14.5 Ho–In (3.32 Å) and 7.3 Cu–In (2.97 Å) bonds per nm², for the two new faces together.", "The slab is bare and stoichiometric. A learned potential (PET-OMat) chose its cut and starting positions, from which r²SCAN relaxed it. A reconstruction may have been missed, and no other thickness was tried.", "The remaining notes are on the crystal's structure and ground state.", "Ho is calculated as trivalent, with its 4f electrons held in the core, so their moment and levels are left out. Its PAW file is pslibrary's, regenerated with an added f projector that was set by agreement with VASP."], "structure": {"cell": {"a": 7.451, "c": 3.692}, "sites": [["Ho", "4g", 0.1721, 0.6721, 0], ["Cu", "4h", 0.3799, 0.8799, 0.5], ["In", "2b", 0, 0, 0.5]], "relaxed_in": "r²SCAN", "starting_structure": "a calculated one from the Open Quantum Materials Database", "slab": {"atoms": 20, "thickness_A": 14.9, "surface_cell": {"a": 3.69, "b": 7.45, "gamma": 90.0}}}, "values": {"surface_energy_J_per_m2": 1.43, "work_function_eV": 3.2, "tensile_surface_stress_averaged_over_directions_N_per_m": 0.8, "outer_atoms_move_out_from_slab_middle_A": {"Ho": -0.16}}, "ground_state": {"method": "r²SCAN", "program": "our DFT code", "energy_above_hull_meV_per_atom": 0, "magnetic_order_without_4f_moments": "none"}, "run_times": {"this_property": ["The learned potential PET-OMat, first guess at the structure, which DFT may not use (10 atoms): 8 s on 4 vCPUs (Intel Xeon).", "The learned potential PET-OMat, screening and relaxations of candidate slabs, 3 runs (at most 112 atoms): from 41 s (1 face) to 3.7 min (10 faces) on 16 vCPUs (AMD EPYC), summing to 5.0 min.", "Our DFT code, r²SCAN relaxation in a fixed cell, 5 runs (cell with vacuum): from 37 s (20 atoms, 50 k-points, 5 steps) to 4.0 min (60 atoms, 20 k-points, 5 steps) on 16 vCPUs (AMD EPYC), summing to 8.2 min.", "Our DFT code, r²SCAN single point, 9 runs: from 19 s (10 atoms, 1,080 k-points) to 7.3 min (60 atoms, 45 k-points, cell with vacuum) on 16 vCPUs (AMD EPYC), summing to 14 min.", "Together these used 7.3 vCPU-hours.", "These runs were for 5 cuts of its faces together."]}}